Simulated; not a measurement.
{"formula": "PbBi2Te2Se2", "space_group": "R-3m", "property": "refractive index and optical absorption", "method": {"name": "r²SCAN with spin–orbit coupling, by independent particles, without excitons, local fields or phonons", "program": "dft"}, "notes": ["Optical spectrum by independent particles, in the DFT code with r²SCAN and spin–orbit coupling, on the structure that r²SCAN+rVV10 relaxed, without excitons, local fields or phonons. Each transition is smeared by 0.1 eV, which limits how well an onset is placed.", "Local fields would lower the index and the absorption most for light polarised perpendicular to its layers.", "The remaining notes are on the crystal's structure and ground state.", "The ground state's two gaps alone don't show whether spin–orbit coupling has inverted the bands.", "Without spin–orbit coupling, the gap in r²SCAN+rVV10 of a compound of Pb, Bi or Po can be far wider than the real one, as it is in PbTe and Bi₂Te₃.", "With spin–orbit coupling a gap in r²SCAN+rVV10 is usually too narrow, unless the bands are inverted, so it needn't be nearer the real one than the gap without."], "caution": "Some of these results are doubtful; see the notes after them.", "structure": {"cell": {"a": 4.313, "c": 41.543}, "sites": [["Pb", "3a", 0, 0, 0], ["Bi", "6c", 0, 0, 0.4209], ["Te", "6c", 0, 0, 0.1295], ["Se", "6c", 0, 0, 0.2904]], "relaxed_in": "r²SCAN+rVV10", "starting_structure": "a guess, made by putting other elements into another crystal's structure, and relaxing or resizing it with learned potentials"}, "values": {"refractive_index_at_589_nm": null, "onset_of_direct_absorption_at_1_per_μm_eV": null}, "ground_state": {"method": "r²SCAN+rVV10", "program": "dft", "energy_above_hull_meV_per_atom": 0, "magnetic_order": "none"}, "notes_on_the_results": {"notes": ["Since the spectrum couldn't be moved to HSE06's gap, none of the figures in these notes is given as a value.", "The coupling has inverted r²SCAN's bands, as their symmetry shows, so the gap has closed and opened again. A shift would move such a gap the wrong way. So the spectrum isn't moved to HSE06's gap. r²SCAN's least direct gap is 0.16 eV with the coupling and 0.60 without, and its band gap 0.16 and 0.60.", "Averaged over polarisations, absorption reaches 1 per μm (10⁴ cm⁻¹) at 0.24 eV, which is 0.08 eV above the band gap of 0.16 eV, and 10 per μm at 0.92 eV. At 589 nm (2.10 eV) it is 83 per μm.", "Some polarisation reaches 1 per μm at 0.22 eV, and at 0.56 eV all of them do, a spread of 0.34 eV. By axis, it is first reached at 0.22 eV across c and 0.56 eV along c.", "Up to 7 eV, the mean ε₂, smoothed by 0.1 eV, has a peak of 36 at 2.1 eV.", "With the ions held, the mean permittivity is 30.59 in the static limit, for a long-wave index of 5.53 and a birefringence of 0.844. At 589 nm the mean refractive index is 4.81 (4.76 across c and 4.92 along c), with a birefringence of 0.163. That photon's energy lies above the direct gap, so the index there is the real part of a complex one, and can change fast with the wavelength. The mean index doesn't rise from 656 nm to 486, where it is 5.60 and 3.58, so it has no Abbe number.", "Sunlight (AM1.5G) offers 69.0 mA/cm² above the band gap of 0.16 eV, of which a film 500 nm thick on a mirror, with no reflection at its front, absorbs 67.9. With only the radiative loss of a perfect absorber with that gap, the film's efficiency would be 0.7%.", "Without the coupling, by the same functional and shift, absorption would reach 1 per μm at 1.08 eV, which is 0.48 eV above its band gap of 0.60 eV; the spread between polarisations would be 0.14 eV; at 589 nm the absorption would be 44 per μm and the index 6.48; the film's efficiency would be 14.4%."], "on_the_method": {"known_error": "Our tests don't cover a spectrum that fails its checks."}}, "run_times": {"this_property": ["r²SCAN single point, 2 runs (7 atoms): 8 s (196 k-points) and 9 s (49 k-points) on 4 vCPUs.", "r²SCAN single point with band energies, 2 runs (7 atoms, 49 k-points): 10 s (bands at 42 k-points) and 19 s (bands at 40 k-points) on 4 vCPUs.", "HSE06 single point with band energies (7 atoms, 100 k-points, bands at 4 k-points): 30 s on 16 vCPUs (AMD EPYC).", "r²SCAN+SOC single point with band energies (7 atoms, 49 k-points, with a search for the band edges over many further k-points): 12 s on 16 vCPUs (AMD EPYC).", "r²SCAN+SOC ground state and band symmetries (7 atoms, 6×6×6 k-mesh): 45 s on 16 vCPUs (AMD EPYC).", "r²SCAN+SOC single point with independent-particle optics (7 atoms, 196 k-points, 5,292-point k-mesh for the optics, 188 bands): 11 min on 16 vCPUs (Intel Xeon).", "r²SCAN single point with independent-particle optics (7 atoms, 196 k-points, 5,292-point k-mesh for the optics, 94 bands): 52 s on 16 vCPUs (AMD EPYC).", "r²SCAN single point with independent-particle optics (7 atoms, 100 k-points, 94 bands, k·p interpolation between the k-points): 31 s on 4 vCPUs (AMD EPYC).", "Together these used 3.7 vCPU-hours."]}}